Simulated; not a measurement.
{"formula": "CsAgTiO3", "space_group": "C2/c", "property": "Bader charges", "method": {"name": "r²SCAN, with Bader's analysis of the density", "program": "our DFT code", "known_error": "In our tests on over 100 crystals, our DFT code's and VASP's mean charges of an element differed by 0.01 e in the median, and by about 0.3 e at most, in perchlorates, where our DFT code's match a calculation with all the electrons."}, "notes": ["Sites are numbered by element in the order of the structure's list, and are given only where an element's atoms differ by 0.05 e or more.", "A Bader charge is not an oxidation state: in a salt it's usually smaller, and in an alloy it also counts how the atoms share the space.", "Our own script averages the atoms' charges, and gives any maximum of the density on a bond between two like atoms of a non-metal or metalloid to those atoms.", "The remaining notes are on the crystal's structure and ground state.", "r²SCAN puts Cu's and Ag's filled d levels too high, so such a compound's gap is typically 0.8 to 1.5 eV too narrow, and can close."], "values": {"mean_charges_e": {"Cs": 0.85, "Ag": 0.56, "Ti": 2.23, "O": -1.21}, "charges_of_unlike_sites_e": {"O1": -1.18, "O2": -1.23}, "mean_basin_volumes_Å3": {"Cs": 34.9, "Ag": 22.3, "Ti": 7.8, "O": 16.1}}, "structure": {"cell": {"a": 6.471, "b": 12.685, "c": 5.616, "beta": 100.86}, "sites": [["Cs", "4e", 0, 0.2547, 0.25], ["Ag", "4e", 0, 0.5322, 0.25], ["Ti", "4e", 0, 0.9527, 0.25], ["O", "4e", 0, 0.817, 0.25], ["O", "8f", 0.1901, 0.0182, 0.0694]], "relaxed_in": "r²SCAN", "starting_structure": "a calculated one, made by putting other elements into a structure from the Materials Project or the Crystallography Open Database and relaxing it with the learned potential PET-OMat"}, "ground_state": {"method": "r²SCAN", "program": "our DFT code", "energy_above_hull_meV_per_atom": 44, "magnetic_order": "none"}, "run_times": {"this_property": ["Our DFT code, r²SCAN single point with Bader charges (12 atoms, 192 k-points): 43 s on 4 vCPUs (Intel Xeon)."]}}